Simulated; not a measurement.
{"fragment": "cyclo[CCHCHCHCH]", "formula": "C5H4", "face": "hexagonal MoSi₂(10-11)", "about": "Part of a network of reactions for the thermal atomic layer deposition of MoSi2 on itself. The slab was cut from the crystal at rev-vdW-DF2's lattice (a = 4.612, c = 6.600 Å), and is 6.8 Å thick, with its lowest 45% of atoms held and Si outermost. In rev-vdW-DF2 it had the lowest surface energy, by only 0.7%, of 24 endings of 6 low-index faces that aren't polar, each in its smallest cell, at chemical potentials midway between those of the film's equilibria with its two neighbouring solids. In rev-vdW-DF2's tests of this slab with Cl, CO and an adatom, a finer k-mesh than the energies' moved an energy of adsorption by up to 0.02 eV (1.5%), a wider cell (where the site was the same) by 0.02 eV (1.3%), and more held layers by 0.03 eV (2.0%), where the percentages are of those energies' mean size. The solid MoSi2 of a cycle's reactions is the usual form, against which this one's static energy is +0.028 eV an atom in rev-vdW-DF2. The film is taken to be this form of the crystal, though it may grow in another, or be amorphous.", "method": "Plane-wave PAW DFT. rev-vdW-DF2 made the structures and vibrations, from starts that learned potentials proposed, and r²SCAN+rVV10, optB88-vdW and RPBE are single points on those structures. optB88-vdW is close kin to rev-vdW-DF2, so their agreement shows little, and RPBE has no dispersion, so it binds large fragments too weakly. A star marks what is adsorbed. Each fragment is alone in its cell on a clean face, where a film that grows is crowded and rough. Energies are electronic, with no zero-point energy unless they say so. The slab is Mo18Si42, with its lowest 27 atoms held, in a cell of 1.07 nm² by 22.5 Å, with a dipole correction. Its k-mesh is 2×2 shifted for structures and 3×3 for energies, which are extrapolated from a Gaussian smearing of 0.2 eV. Each energy had a search for lower electronic states. rev-vdW-DF2's also tested for a magnet, and the other methods have spin only where it found one. Free molecules and solids were relaxed in rev-vdW-DF2 too, in cells and meshes of their own, and each method has one cutoff for them and the slab. Atoms count as bonded within 1.22 times the sum of their covalent radii plus 0.1 Å, and hollows of different stacking aren't told apart. Wavenumbers are with the slab held still, so by the reduced mass the stretch of a bond to one of its atoms is too low, by up to about half where that atom is much the lighter.", "search": "The learned potential PET-MAD relaxed 112 starts, which were made by docking it at random sites. It then tried 96 changes to the lowest. Another learned potential relaxed 144 more starts. DFT relaxed 5 of the proposed structures.", "known_errors": ["Against 9 binding energies of H, O and small molecules on Ru, Rh and Ir, derived from measurements, the mean absolute error was 0.33 eV (29% of the mean size) in rev-vdW-DF2, 0.49 (43%) in r²SCAN+rVV10, 0.33 (29%) in optB88-vdW and 0.29 (25%) in RPBE. In rev-vdW-DF2, all of them were too strong. RPBE's error is mostly that of NH₃ and two alkanes, which it binds too weakly or not at all. In rev-vdW-DF2, 7 differences between them of over 0.2 eV (0.61 on average) were 25% off, and 100% had the right sign. So rev-vdW-DF2 missed our pass mark (0.2 eV and 25%, with differences under 50% off and 85% right in sign). Trends between faces are barely tested. No measured case had a halogen, a precursor or a large ligand, or was on Mo or a compound.", "A random 75 early fragments were searched again, about three times as hard and from another seed. In rev-vdW-DF2 that found a state over 0.1 eV lower (3% of a mean formation energy) in 6 of them, by at most 0.8 eV. The larger ones among them had had about 50 to 65 starts on PET-MAD, where later ones have 112."], "formation_energy_eV": {"reaction": "5 CH4(g) → cyclo[CCHCHCHCH]* + 8 H2(g)", "rev-vdW-DF2": 5.2, "r²SCAN+rVV10": 5.86, "optB88-vdW": 5.19, "RPBE": 6.74, "range": "1.55 eV, 27% of their mean size (0.67 eV without RPBE)", "signs": "agree"}, "in_rev-vdW-DF2": {"bonded": "C to 1 Mo and 1 Si; C to 1 Si", "bonds_to_the_slab_Å": {"C1–Si(s)": [1.87], "C1–Mo(s)": [2.44], "C2–Si(s)": [1.96]}, "own_bonds_Å": {"C1–C2": 1.52, "C2–H3": 1.1, "C2–C4": 1.47, "C4–H5": 1.09, "C4–C6": 1.36, "C6–H7": 1.09, "C1–C8": 1.42, "C6–C8": 1.45, "C8–H9": 1.09}, "bader_charge_e": -1.33, "bader_charges_e": {"C1": -0.85, "C2": -0.54, "H3": 0.06, "C4": -0.03, "H5": 0.05, "C6": -0.03, "H7": 0.04, "C8": -0.09, "H9": 0.06}, "work_function_eV": {"clean": 5.07, "with_it": 4.55}, "d_band_centre_of_the_bonded_atoms_when_clean_eV": -0.1, "largest_move_of_a_slab_atom_Å": 0.37, "poses_and_their_eV_above_it_on_the_structures_mesh": [["C to 1 Mo and 1 Si; C to 1 Si", 0.0], ["C to 1 Si (×2)", 0.2], ["C to 1 Mo and 1 Si; C to 1 Mo; C to 1 Si", 0.47], ["C to 1 Mo and 1 Si; C to 1 Si (×3); C to 1 Mo", 0.78]], "structure_Å": "C1 0.00 0.00 0.89; C2 1.23 -0.80 1.28; H3 2.14 -0.23 1.55; C4 0.74 -1.80 2.23; H5 1.39 -2.53 2.73; C6 -0.61 -1.72 2.34; H7 -1.25 -2.37 2.94; C8 -1.10 -0.62 1.54; H9 -2.07 -0.15 1.67; Mo(s) -1.02 -0.78 -1.18; Si(s) 0.15 1.70 0.11; Si(s) 1.45 -1.50 -0.53"}, "run_times": ["a search for a fragment's poses with the learned potential PET-MAD (69 atoms): 501 s on 16 vCPUs (AMD EPYC).", "relaxations with a learned potential, and not DFT (69 atoms): 22 s on one shared H100.", "rev-vdW-DF2 relaxation of a slab, 6 runs (60 to 69 atoms): 35 to 223 s each on 16 vCPUs (AMD EPYC, Intel Xeon).", "rev-vdW-DF2 single point on a slab, with a search for lower electronic states, 3 runs (60 to 69 atoms): 17 to 202 s each on 16 vCPUs (AMD EPYC).", "r²SCAN+rVV10 single point on a slab, with a search for lower electronic states, 2 runs (60 to 69 atoms): 61 to 181 s each on 16 vCPUs (AMD EPYC, Intel Xeon).", "optB88-vdW single point on a slab, with a search for lower electronic states, 2 runs (60 to 69 atoms): 24 to 101 s each on 16 vCPUs (AMD EPYC, Intel Xeon).", "RPBE single point on a slab, with a search for lower electronic states, 2 runs (60 to 69 atoms): 34 to 69 s each on 16 vCPUs (Intel Xeon).", "rev-vdW-DF2 force constants of an adsorbate by finite differences in the DFT code, 2 runs (69 atoms): 215 to 393 s each on 16 vCPUs (AMD EPYC, Intel Xeon)."]}